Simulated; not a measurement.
{"formula": "Nb6V3Ni3C2", "space_group": "Imm2", "property": "electric field gradients and quadrupole couplings", "method": {"name": "r²SCAN", "program": "our DFT code", "known_error": "In our tests on 74 crystals, 83 quadrupole couplings of various elements lay typically 10% from the measured ones, and within 25% four times in five, though small ones can be far off."}, "notes": ["The gradients are for atoms at rest. Vzz is the tensor's principal value of largest size. A coupling is the size of eQVzz/h, for the isotope's tabulated quadrupole moment Q (Stone, IAEA, INDC(NDS)-0833, 2021). A site's number counts its element's sites in the structure's order."], "caution": "Some of these results are doubtful; see the notes after them.", "values": {"sites": {"Nb1": {"Vzz_1e21_V_per_m2": -10.7, "asymmetry": 0.05, "Vzz_axis": "along b", "isotope": "93Nb", "quadrupole_coupling_size_MHz": 82.5, "highest_NQR_line_MHz": 13.7}, "Nb2": {"Vzz_1e21_V_per_m2": -9.72, "asymmetry": 0.07, "Vzz_axis": "along a", "isotope": "93Nb", "quadrupole_coupling_size_MHz": 75.2, "highest_NQR_line_MHz": 12.5}, "Nb3": {"Vzz_1e21_V_per_m2": -10.4, "asymmetry": 0.07, "Vzz_axis": "along b", "isotope": "93Nb", "quadrupole_coupling_size_MHz": 80.6, "highest_NQR_line_MHz": 13.4}, "Nb4": {"Vzz_1e21_V_per_m2": -11.4, "asymmetry": 0.03, "Vzz_axis": "along a", "isotope": "93Nb", "quadrupole_coupling_size_MHz": 88.5, "highest_NQR_line_MHz": 14.7}, "Nb5": {"Vzz_1e21_V_per_m2": -10.1, "asymmetry": 0.16, "Vzz_axis": "at 20° to its shortest bond (to C)", "isotope": "93Nb", "quadrupole_coupling_size_MHz": 78.0, "highest_NQR_line_MHz": 13.0}, "Nb6": {"Vzz_1e21_V_per_m2": -11.2, "asymmetry": 0.07, "Vzz_axis": "at 21° to its shortest bond (to C)", "isotope": "93Nb", "quadrupole_coupling_size_MHz": 86.6, "highest_NQR_line_MHz": 14.4}, "V1": {"Vzz_1e21_V_per_m2": 0.64, "asymmetry": 0.11, "isotope": "51V", "quadrupole_coupling_size_MHz": 0.805, "highest_NQR_line_MHz": 0.172}, "V2": {"Vzz_1e21_V_per_m2": -0.75, "asymmetry": 0.97, "isotope": "51V", "quadrupole_coupling_size_MHz": 0.943, "highest_NQR_line_MHz": 0.182}, "V3": {"Vzz_1e21_V_per_m2": 1.85, "asymmetry": 0.35, "isotope": "51V", "quadrupole_coupling_size_MHz": 2.32, "highest_NQR_line_MHz": 0.491}, "Ni1": {"Vzz_1e21_V_per_m2": -1.94, "asymmetry": 0.44, "isotope": "61Ni", "quadrupole_coupling_size_MHz": 7.6, "highest_NQR_line_MHz": 3.92}, "Ni2": {"Vzz_1e21_V_per_m2": -0.85, "asymmetry": 0.45, "isotope": "61Ni", "quadrupole_coupling_size_MHz": 3.35, "highest_NQR_line_MHz": 1.73}, "Ni3": {"Vzz_1e21_V_per_m2": -3.62, "asymmetry": 0.02, "isotope": "61Ni", "quadrupole_coupling_size_MHz": 14.2, "highest_NQR_line_MHz": 7.08}, "C1": {"Vzz_1e21_V_per_m2": -0.12, "asymmetry": 0.25}, "C2": {"Vzz_1e21_V_per_m2": -0.14, "asymmetry": 0.7}}}, "structure": {"cell": {"a": 8.131, "b": 8.15, "c": 11.531}, "sites": [["Nb", "2a", 0, 0, 0], ["Nb", "2a", 0, 0, 0.379], ["Nb", "2b", 0, 0.5, 0.1314], ["Nb", "2b", 0, 0.5, 0.7489], ["Nb", "8e", 0.1907, 0.1901, 0.1846], ["Nb", "8e", 0.1904, 0.3109, 0.9346], ["V", "4c", 0.2404, 0, 0.8126], ["V", "4d", 0, 0.2516, 0.5661], ["V", "4d", 0, 0.3381, 0.3549], ["Ni", "4c", 0.1569, 0, 0.6075], ["Ni", "4c", 0.3469, 0, 0.0138], ["Ni", "4d", 0, 0.1533, 0.7609], ["C", "4c", 0.2486, 0, 0.309], ["C", "4d", 0, 0.2494, 0.0607]], "relaxed_in": "r²SCAN", "starting_structure": "a calculated one from the Materials Project"}, "ground_state": {"method": "r²SCAN", "program": "our DFT code", "energy_above_hull_meV_per_atom": 0, "magnetic_order": "none"}, "notes_on_the_results": {"notes": ["By Löwdin's projections, Nb1's d orbitals hold 4.26 electrons, and dxy + dx²−y² − (dxz + dyz)/2 − dz² is +0.21, with z along the axis of Vzz; Nb4's d orbitals hold 4.29 electrons, and dxy + dx²−y² − (dxz + dyz)/2 − dz² is +0.13, with z along the axis of Vzz; Nb6's d orbitals hold 4.24 electrons, and dxy + dx²−y² − (dxz + dyz)/2 − dz² is +0.06, with z along the axis of Vzz. These counts move charge from anions to cations, so they compare only between sites with like neighbours, and to about 0.03 electron. A positive imbalance makes Vzz more positive, but uneven p orbitals, which aren't counted, often outweigh it.", "The gradient at Ni1, Ni2 and Ni3 is less sure than the known error says. In our repeats of gradients over 0.3 × 10²¹ V/m² that passed our other checks, our DFT code's and VASP's sizes differed by over a quarter at 17 of 48 sites of Ni and 12 of 44 of Ir, against 4% of all others.", "At V1, V2, V3, Ni1, Ni2, Ni3, C1 and C2, a coarser mesh of k-points may change the gradient by up to a quarter, or by 0.04 × 10²¹ V/m² where it is small.", "Where the asymmetry is near 1, Vzz's sign and axis say little."]}, "run_times": {"this_property": ["Our DFT code, r²SCAN single point with electric field gradients, 2 runs (28 atoms): 54 s (5×5×5 k-mesh) and 1.9 min (300 k-points) on 16 vCPUs (Intel Xeon).", "Our DFT code, r²SCAN single point (28 atoms, 6×6×6 k-mesh): 2.1 min on 16 vCPUs (Intel Xeon).", "Together these used 79 vCPU-minutes."]}}